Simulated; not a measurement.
{"formula": "TlCuHfSe3", "space_group": "Cmcm", "property": "spin–orbit splittings at the band edges", "method": {"name": "r²SCAN with spin–orbit coupling", "program": "dft", "known_error": "In our tests on 11 semiconductors with no atom heavier than tellurium, r²SCAN's split-off energies were typically 5% under the measured ones (in Carrier and Wei, arXiv:cond-mat/0403409), while its gaps are usually too narrow, and its spin splittings have had only one test against measurement (Sakano et al., arXiv:1205.3005)."}, "notes": ["The bands, and so the gap, were made self-consistent with spin–orbit coupling, with no atom moved.", "The crystal has an inversion, which with time reversal keeps every level twofold, so no band's spins are split.", "Coordinates of k are in the reciprocal axes of the conventional cell.", "The remaining notes are on the crystal's structure and ground state.", "r²SCAN puts Cu's and Ag's filled d levels too high, so such a compound's gap is typically 0.6 to 1.1 eV too narrow, and can close."], "structure": {"cell": {"a": 3.848, "b": 14.698, "c": 10.142}, "sites": [["Tl", "4c", 0, 0.2516, 0.25], ["Cu", "4c", 0, 0.5375, 0.25], ["Hf", "4a", 0, 0, 0], ["Se", "4c", 0, 0.9355, 0.25], ["Se", "8f", 0, 0.3758, 0.549]], "relaxed_in": "r²SCAN", "starting_structure": "a calculated one from the Materials Project"}, "values": {"r²SCAN_gap_without_the_coupling_eV": 0.71, "r²SCAN_gap_with_the_coupling_eV": 0.68, "valence_top_at": "zone-boundary point k = (0, 1, 0)", "conduction_bottom_at": "Γ", "valence_spin_splitting_meV": 0, "valence_spin_splitting_coefficient_α_eV_Å": 0, "conduction_spin_splitting_meV": 0, "conduction_spin_splitting_coefficient_α_eV_Å": 0}, "ground_state": {"method": "r²SCAN", "program": "dft", "energy_above_hull_meV_per_atom": 0, "magnetic_order": "none"}, "notes_on_the_results": {"notes": ["Without the coupling, neither edge is a threefold level that lies clear of the other bands, so no split-off energy is given."]}, "run_times": {"this_property": ["r²SCAN+SOC single point with band energies (12 atoms, 81 k-points, with a search for the band edges over many further k-points): 22 s on 16 vCPUs (AMD EPYC)."]}}